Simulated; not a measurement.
{"formula": "ScAl", "space_group": "P4/mmm", "property": "magnetic ground state among collinear orders", "method": {"name": "r²SCAN", "program": "dft", "known_error": "On metals with no moment on V to Ni or in an f shell in our tests, it told rightly whether a magnet has a net moment or is an antiferromagnet in 4 of 7, gave moments to 7 of 18 that have no magnetic order, and made weak magnets' moments several times too large. Its competing phases and elements may have used any of our builds. Put on one zero, their energies agreed within 0.13 meV per atom in nine of ten, but about one magnetic run in fifty ended in another state."}, "notes": ["The moments are spins alone, and a site's is that within a sphere whose radius is about 0.4 of its atom's shortest bond."], "caution": "Some of these results are doubtful; see the notes after them.", "values": {"magnetic_order": "antiferromagnetic", "kind_of_order_is_decided_in_this_method": true, "net_moment_μB_per_formula_unit": 0.0, "site_moments_μB": {"Sc": [0.25, -0.25]}, "list_of_orders": [{"order": "the ground state's order (spins opposed in none of the Sc–Sc pairs at 3.05 Å and all at 4.17 Å)", "energy_meV_per_magnetic_atom": -7.0}, {"order": "parallel spins", "energy_meV_per_magnetic_atom": 0}, {"order": "spins opposed in half of the Sc–Sc pairs at 3.05 Å and none at 4.17 Å", "energy_meV_per_magnetic_atom": 9.2}, {"order": "no moments", "energy_meV_per_magnetic_atom": 12.7}]}, "structure": {"cell": {"a": 3.058, "c": 4.14}, "sites": [["Sc", "1a", 0, 0, 0], ["Al", "1d", 0.5, 0.5, 0.5]], "relaxed_in": "r²SCAN", "starting_structure": "a guess, made by putting other elements into another crystal's structure, and relaxing or resizing it with learned potentials"}, "ground_state": {"method": "r²SCAN", "program": "dft", "energy_above_hull_meV_per_atom": 6}, "notes_on_the_results": {"notes": ["By their coarse meshes of k-points, the list's energies can be several meV off.", "The crystal lies 6 meV per atom above another structure of this formula, one from OQMD in space group Pbam.", "Spins are parallel out to 3.06 Å, and opposed in all of the Sc–Sc pairs at 4.14 Å and in none at 4.32 Å. The spins form alternating (001) layers, 4.1 Å apart. DFT often gives a metal weak moments that the real one lacks, so this one's may not be real.", "This is the lowest state found from eight collinear starts. The list's distances and energies, per Sc, are from rougher runs with fewer k-points, on the structure relaxed from parallel spins. With the two compared states relaxed and with the full k-points, this state lies 6.4 meV per Sc below parallel spins."]}}